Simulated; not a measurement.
{"formula": "YMn6Al6", "space_group": "Imm2", "property": "orbital make-up of the electronic states", "method": {"name": "r²SCAN, with Löwdin's projections of the states", "program": "our DFT code", "known_error": "In our tests on 61 crystals, our DFT code and VASP agreed within 0.05 eV on a centre and 1 point on a share nine times in ten, but another choice of orbitals often changes a share by 10 to 60% of itself, and typically moves a centre by 0.1 eV, or by 0.3 for an early metal's d and 0.7 for a metal's p."}, "notes": ["Our DFT code projects the states on free atoms' orbitals, made orthogonal by Löwdin's method, and our own script averages over energy, so counts and shares are approximate.", "A shell's centre is the mean energy of the middle 80% of its filled states, over all its element's atoms, and its marks are the means around their 10% and 90% points. Its count includes its share of the bonds, so a formally empty shell has one too.", "Energies are from the Fermi level, and states are counted down to −12 eV, or −17 for Y 4d and Al 3p. A shell may have gaps between its marks, so its centre is a mean and needn't be a level. Weight in a distant band can pull a mark far out, and the centre too.", "Densities of states are of both spins, and are converged to about 5%, except beside narrow peaks and in dips. Those at the Fermi level are averaged over about 0.1 eV, so beside a steep edge they take in its tail.", "The rest of the states lies in shells that aren't named, such as most elements' outer s, or in no orbital, as between the atoms. Most metals' empty p shells aren't projected on, so their neighbours' counts and shares take in part of that weight.", "The d shell of Y is wide enough to take in part of the neighbours' states, so its weight in the filled states and at the Fermi level can be too high.", "The remaining notes are on the crystal's structure and ground state.", "r²SCAN can give a metal moments that are too large, or that the real one lacks, and can choose the wrong order.", "r²SCAN's large moments on Mn made several metals' volumes over 5% too large in our tests."], "structure": {"cell": {"a": 8.761, "b": 9.01, "c": 5.141}, "sites": [["Y", "2a", 0, 0, 0], ["Mn", "4c", 0.2366, 0, 0.4898], ["Mn", "8e", 0.249, 0.2547, 0.76], ["Al", "4c", 0.3437, 0, 0.9714], ["Al", "4d", 0, 0.1941, 0.5103], ["Al", "4d", 0, 0.3509, 0.027]], "relaxed_in": "r²SCAN", "starting_structure": "a calculated one from the Materials Project"}, "values": {"filled_shells": {"Y 4d": {"electrons_per_atom": 2.4, "centre_eV": -2.34, "lower_mark_eV": -5.6, "upper_mark_eV": -0.5}, "Mn 3d": {"electrons_per_atom": 5.7, "centre_eV": -2.79, "lower_mark_eV": -4.3, "upper_mark_eV": -0.8}, "Al 3p": {"electrons_per_atom": 2.4, "centre_eV": -3.27, "lower_mark_eV": -7.0, "upper_mark_eV": -0.8}}, "states_at_the_fermi_level_per_eV_per_atom": 0.48, "mean_states_per_eV_per_atom_in_ranges_from_the_fermi_level": {"−1.5 to 0 eV": 0.62, "−0.3 to 0 eV": 0.5, "0 to 0.3 eV": 0.46, "0 to 1.5 eV": 0.72}, "shares_at_the_fermi_level_percent": {"Mn 3d": 59, "Al 3p": 22, "Y 4d": 8, "the rest": 10}, "states_at_the_fermi_level_per_eV_per_atom_of_its_element": {"Y 4d": 0.51, "Mn 3d": 0.62, "Al 3p": 0.23}}, "ground_state": {"method": "r²SCAN", "program": "our DFT code", "energy_above_hull_meV_per_atom": 33, "magnetic_order": "antiferromagnetic"}, "notes_on_the_results": {"notes": ["Within 1.5 eV of the Fermi level the density of states, per eV and atom and averaged over about 0.1 eV, is highest (1.04) at +1.10 eV. Within 1.5 eV of the Fermi level it is lowest (0.41) at +0.25 eV.", "The remaining notes are on the crystal's structure and ground state.", "The crystal's relaxation began in space group Immm with 13 atoms in the primitive cell, and didn't keep that symmetry."]}, "run_times": {"this_property": ["Our DFT code, r²SCAN single point with density of states (26 atoms, 112 k-points, 832-point k-mesh for the density of states, spin-polarised): 2.8 min on 16 vCPUs (AMD EPYC)."]}}